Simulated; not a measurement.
{"formula": "Ti2Pt2AlSb", "space_group": "I-42d", "property": "relaxed structure and formation energy", "method": {"name": "r²SCAN", "program": "dft", "known_error": "On alloys and other crystals with few anions or none in our tests, it missed measured formation enthalpies by 0.05 eV per atom and volumes by 1.5% on average. Its competing phases and elements may have used one too. Put on one zero, their energies agreed within 0.13 meV per atom in nine of ten, but about one magnetic run in fifty ended in another state."}, "notes": ["A learned potential took the relaxation's first steps, and DFT finished it. No distortion of lower symmetry was looked for, except any that an order of spins or orbitals brings, so the crystal may be unstable against one.", "The values with spin–orbit coupling rest on a further run, with no atom moved. All the others leave it out.", "The hull is built from a list of measured and predicted phases of these elements, in the same method. Most of those were relaxed by a learned potential and then loosely by DFT, which in a few left the potential's cell as it was.", "In our tests the cohesive energies of 22 transition metals missed by 0.4 eV per atom on average, and a compound carries its elements' errors in proportion.", "Our list of phases has no other structure of this formula, so none was compared.", "In an intermetallic compound, boride, carbide or silicide of a transition metal, the gap in r²SCAN can be too wide as well as too narrow.", "With spin–orbit coupling a gap in r²SCAN is usually too narrow, so it needn't be nearer the real one than the gap without."], "values": {"formation_energy_eV_per_atom": -1.002, "energy_above_hull_meV_per_atom": 0, "cohesive_energy_eV_per_atom": 5.48, "band_gap_eV": 0.95, "gap_is_direct": true, "least_direct_gap_eV": 0.95, "density_g_per_cm3": 9.33, "volume_Å3_per_atom": 18.82, "magnetic_order": "none", "formation_energy_with_spin_orbit_eV_per_atom": -0.998, "band_gap_with_spin_orbit_eV": 0.84, "least_direct_gap_with_spin_orbit_eV": 0.84, "dimensions_of_bonding": 3, "is_polar": false, "nearest_neighbours_Å": {"Ti–Pt": 2.55, "Pt–Al": 2.59, "Pt–Sb": 2.69}, "neighbours": {"Ti": "4 Pt (2 at 2.55 and 2 at 2.72 Å), 3 Al (1 at 2.98 and 2 at 3.05 Å) and 3 Sb (2 at 3.05 and 1 at 3.11 Å)", "Pt": "4 Ti (2 at 2.55 and 2 at 2.72 Å), 2 Al at 2.59 Å and 2 Sb at 2.69 Å", "Al": "4 Pt at 2.59 Å and 6 Ti (2 at 2.98 and 4 at 3.05 Å)", "Sb": "4 Pt at 2.69 Å and 6 Ti (4 at 3.05 and 2 at 3.11 Å)"}, "lowest_mixture_of_other_formulas": [{"formula": "TiPtAl", "space_group": "P-62c", "share_of_atoms": 0.5, "formation_energy_eV_per_atom": -0.994, "structure_is_by_analogy": true}, {"formula": "Ti3Pt4Sb4", "space_group": "I-42m", "share_of_atoms": 0.402, "formation_energy_eV_per_atom": -0.875, "structure_is_from": "OQMD"}, {"formula": "Ti10PtSb5", "space_group": "I422", "share_of_atoms": 0.065, "formation_energy_eV_per_atom": -0.636, "structure_is_by_analogy": true}, {"formula": "TiPt", "space_group": "P2_1/m", "share_of_atoms": 0.033, "formation_energy_eV_per_atom": -1.005, "structure_is_by_analogy": true}], "energy_above_that_mixture_meV_per_atom": -79}, "structure": {"cell": {"a": 6.091, "c": 12.174}, "sites": [["Ti", "8c", 0, 0, 0.2446], ["Pt", "8d", 0.2363, 0.25, 0.125], ["Al", "4a", 0, 0, 0], ["Sb", "4b", 0, 0, 0.5]], "relaxed_in": "r²SCAN", "before_relaxation": {"source": "a calculated one from the Open Quantum Materials Database", "space_group": "I-42d", "cell": {"a": 6.113, "c": 12.224}, "sites": [["Ti", "8c", 0, 0, 0.2448], ["Pt", "8d", 0.2357, 0.25, 0.125], ["Al", "4a", 0, 0, 0], ["Sb", "4b", 0, 0, 0.5]]}}, "notes_on_the_results": {"notes": ["The formation energy is relative to ω-Ti (lower in r²SCAN than its usual form), fcc Pt, fcc Al and rhombohedral Sb.", "The relaxed crystal is itself among the listed phases, one from OQMD.", "No moments survive from a start with parallel spins.", "The band gap is direct, at Γ."]}, "run_times": {"relaxation_and_ground_state": ["The learned potential PET-MAD, first guess at the structure, which DFT may not use (12 atoms): 12 s on 4 vCPUs (AMD EPYC).", "r²SCAN single point, 4 runs (12 atoms): from 10 s (75 k-points) to 25 s (75 k-points, spin-polarised) on 4 vCPUs (AMD EPYC), summing to 75 s.", "r²SCAN relaxation (12 atoms, 75 k-points, 5 steps): 19 s on 4 vCPUs (AMD EPYC).", "r²SCAN single point with band energies, 2 runs (12 atoms, 5×5×5 k-mesh): 12 s (bands at 4 k-points) and 31 s (bands at 70 k-points) on 4 vCPUs (AMD EPYC).", "r²SCAN+SOC single point with band energies, 2 runs (12 atoms, 75 k-points): 15 s (bands at 9 k-points) and 25 s (with a search for the band edges over many further k-points) on 16 vCPUs (AMD EPYC).", "Together these used 21 vCPU-minutes."]}}